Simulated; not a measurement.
{"formula": "GdCu2", "space_group": "Imma", "property": "Bader charges", "method": {"name": "r²SCAN, with Bader's analysis of the density", "program": "our DFT code", "known_error": "In our tests on over 100 crystals, our DFT code's and VASP's mean charges of an element differed by 0.01 e in the median, and by about 0.3 e at most, in perchlorates, where our DFT code's match a calculation with all the electrons."}, "notes": ["A Bader charge is not an oxidation state: in a salt it's usually smaller, and in an alloy it also counts how the atoms share the space.", "Our own script averages the atoms' charges, and gives any maximum of the density on a bond between two like atoms of a non-metal or metalloid to those atoms.", "Electrons between the atoms, as in an electride, count as an atom's unless the density has a maximum there.", "The remaining notes are on the crystal's structure and ground state.", "r²SCAN can choose the wrong magnetic order in a metal."], "caution": "The crystal's structure or ground state is in some doubt; see the notes after the results.", "values": {"mean_charges_e": {"Gd": 1.44, "Cu": -0.72}, "mean_basin_volumes_Å3": {"Gd": 18.0, "Cu": 17.9}}, "structure": {"cell": {"a": 4.282, "b": 6.887, "c": 7.292}, "sites": [["Gd", "4e", 0, 0.25, 0.0432], ["Cu", "8h", 0, 0.0536, 0.665]], "relaxed_in": "r²SCAN", "starting_structure": "a calculated one from the Materials Project"}, "ground_state": {"method": "r²SCAN", "program": "our DFT code", "energy_above_hull_meV_per_atom": 0, "magnetic_order": "antiferromagnetic"}, "notes_on_the_results": {"notes": ["The remaining notes are on the crystal's structure and ground state.", "Learned potentials relaxed some other structures of this formula and put them higher, and DFT didn't calculate them, so one may still be lower."]}, "run_times": {"this_property": ["Our DFT code, r²SCAN single point with Bader charges (12 atoms, 432 k-points, spin-polarised): 66 s on 16 vCPUs (AMD EPYC)."]}}